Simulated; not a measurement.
{"step": "Al(C2H5)3Cl* + ZrCp2Cl* → Zr(C2H5)Cp2Cl* + Al(C2H5)2Cl*", "abbreviations": {"Cp": "cyclopentadienyl, C5H5"}, "face": "D0₂₃-ZrAl₃(110)", "about": "Part of a network of reactions for the thermal atomic layer deposition of ZrAl3 on itself. The slab was cut from the crystal at rev-vdW-DF2's lattice (a = 4.007, c = 17.296 Å), and is 8.6 Å thick, with its lowest 57% of atoms held and Al outermost. In rev-vdW-DF2 it had the lowest surface energy of 26 endings of 5 low-index faces that aren't polar, each in its smallest cell, at chemical potentials midway between those of the film's equilibria with its two neighbouring solids. In rev-vdW-DF2's tests of this slab with Cl, CO and an adatom, a finer k-mesh than the energies' moved an energy of adsorption by up to 0.03 eV (1.9%), a wider cell (where the site was the same) by 0.01 eV (0.7%), and more held layers by 0.05 eV (3.6%), where the percentages are of those energies' mean size. The film is taken to be this form of the crystal, though it may grow in another, or be amorphous.", "method": "Plane-wave PAW DFT in our DFT code. rev-vdW-DF2 made the structures and vibrations, from starts that learned potentials proposed, and r²SCAN+rVV10, optB88-vdW and RPBE are single points on those structures. optB88-vdW is close kin to rev-vdW-DF2, so their agreement shows little, and RPBE has no dispersion, so it binds large fragments too weakly. A star marks what is adsorbed. Each fragment is alone in its cell on a clean face, where a film that grows is crowded and rough. Energies are electronic, with no zero-point energy unless they say so. The slab is Al110Zr30, with its lowest 80 atoms held, in a cell of 2.45 nm² by 32.5 Å, with a dipole correction. Its k-mesh is 2×2 shifted for structures and 2×2 shifted for energies, which are extrapolated from a Gaussian smearing of 0.2 eV. Each energy had a search for lower electronic states. rev-vdW-DF2's also tested for a magnet, and the other methods have spin only where it found one. Wavenumbers are with the slab held still, so by the reduced mass the stretch of a bond to one of its atoms is too low, by up to about half where that atom is much the lighter. Reactants and products are each at their lowest found, and apart, from runs that aren't among those timed here. Atoms count as bonded within 1.22 times the sum of their covalent radii plus 0.1 Å, and hollows of different stacking aren't told apart.", "search": "The learned potential PET-MAD began 18 scans and 40 guesses with the bonds half made, and refined the lowest. Another learned potential climbed from 32 copies of the lowest tops. DFT tried 1 of the lowest paths, and a lower one may exist. Moves between sites and conformers are taken to be faster than the step. One calculator jumped between all these structures, which is the likely cause of any warning on its trajectory's energy.", "known_errors": ["Against 15 barriers of small molecules on Ru, Rh, Ir and NiAl, derived from measurements (three are those of functionals that match molecular beams, one of them RPBE), the mean absolute error was 0.41 eV (46% of the mean size) in rev-vdW-DF2, 0.50 (55%) in r²SCAN+rVV10, 0.35 (39%) in optB88-vdW and 0.16 (18%) in RPBE. On average rev-vdW-DF2 put the 7 from the gas 0.56 eV (77%) too low, the 5 splittings on the surface 0.29 eV (31%) too low and the 3 recombinations 0.28 eV (22%) too high. In rev-vdW-DF2, 29 differences between them of over 0.2 eV (0.87 on average) were 58% off, and 86% had the right sign. So rev-vdW-DF2 missed our pass mark (0.2 eV and 25%, with differences under 50% off and 85% right in sign). RPBE met it. Trends between faces are barely tested. No measured case had a halogen, a precursor or a large ligand, or was on Mo or a silicide.", "In all 26 whole reactions that were checked against tabulated enthalpies (of metal halides, carbonyls and RuO₄), all four methods put the way from the gaseous precursor to the film too far uphill, by a mean 1.6 to 1.9 eV a molecule (47% to 57% of the mean size). Their spread doesn't show this error, and how it's shared among the steps is unknown.", "A random 162 steps were searched again on PET-MAD alone, about three times as hard and from another seed. In rev-vdW-DF2 its top was over 0.1 eV lower (about 14% of a typical barrier) in 24, and that much higher in 11. Only 10 of the lower ones were converged saddles that lead to the products, and those were at most 0.5 eV lower.", "As a test of the program alone, VASP made r²SCAN+rVV10 single points on the same structures for 1099 steps of smaller fragments without spin. Its barriers differed from our DFT code's by a mean 0.004 eV (0.6% of their mean size), and by at most 0.03."], "outcome": "On the lowest proposed path DFT couldn't converge this step's saddle, so the barrier is only an estimate, which may be too high or too low. The top is no stationary point: DFT relaxed it with its reacting coordinates held where PET-MAD's path was highest, and with springs on any other bond within the adsorbate that was about to part. ", "reaction_energy_eV": {"rev-vdW-DF2": 0.07, "r²SCAN+rVV10": -0.07, "optB88-vdW": 0.17, "RPBE": 0.09, "range": "0.24 eV, of values near zero (0.24 eV without RPBE)", "signs": "differ"}, "in_rev-vdW-DF2": {"apart": {"Al(C2H5)3Cl*": "C to 1 Al; Cl to 1 Al", "ZrCp2Cl*": "Zr to 1 Al; Cl to 1 Al", "Al(C2H5)2Cl*": "Al to 4 Al and 1 Zr; C to 1 Al; Cl to 1 Al", "Zr(C2H5)Cp2Cl*": "Cl to 1 Al"}, "at_the_top": {"bonds_to_the_slab_Å": {"Cl45–Al(s)": [2.62]}, "own_bonds_Å": {"Al1–C2": 1.97, "C2–C5": 1.53, "Al1–C9": 1.96, "C9–C12": 1.53, "C16–C19": 1.53, "Al1–Cl23": 2.14, "C16–Zr24": 2.31, "Zr24–C25": 2.54, "Zr24–C27": 2.52, "C25–C27": 1.42, "Zr24–C29": 2.52, "C27–C29": 1.42, "Zr24–C31": 2.52, "C29–C31": 1.42, "Zr24–C33": 2.56, "C25–C33": 1.42, "C31–C33": 1.42, "Zr24–C35": 2.51, "Zr24–C37": 2.5, "C35–C37": 1.42, "Zr24–C39": 2.5, "C37–C39": 1.43, "Zr24–C41": 2.53, "C39–C41": 1.42, "Zr24–C43": 2.52, "C35–C43": 1.42, "C41–C43": 1.42, "Zr24–Cl45": 2.49}, "bader_charge_e": -0.24, "bader_charges_e": {"Al1": 2.22, "C2": -0.7, "C5": 0.03, "C9": -0.7, "C12": 0.03, "C16": -0.37, "C19": 0.02, "Cl23": -0.83, "Zr24": 2.0, "C25": -0.14, "C27": -0.15, "C29": -0.14, "C31": -0.15, "C33": -0.12, "C35": -0.13, "C37": -0.16, "C39": -0.16, "C41": -0.14, "C43": -0.15, "Cl45": -0.74}, "work_function_eV": {"clean": 4.21, "with_it": 3.71}, "largest_move_of_a_slab_atom_Å": 0.1, "wavenumbers_cm-1": "23i 15 20 25 30 35 40 42 47 49 55 57 61 75 87 90 100 103 113 129 140 149 150 158 181 203 211 237 243 253 265 266 277 295 303 312 327 347 412 416 484 533 595 598 600 605 606 622 639 790 795 796 801 808 814 831 833 834 834 873 886 889 892 899 901 904 912 923 937 983 993 1000 1006 1007 1012 1015 1055 1055 1057 1058 1119 1125 1127 1151 1177 1202 1204 1212 1248 1252 1352 1359 1360 1362 1363 1365 1368 1373 1379 1382 1425 1428 1429 1433 1437 1443 1444 1448 1449 1450 2850 2882 2883 2886 2899 2910 2910 2929 2944 2946 2965 2969 2979 2992 2999 3100 3111 3127 3130 3131 3141 3144 3149 3154 3157"}}, "notes": ["Whatever has over nine atoms other than H is in a wider cell than the rest. Each energy is taken against its own cell's clean slab."], "run_times": ["a search for a fragment's poses with the learned potential PET-MAD (163 atoms): 1,689 s on 16 vCPUs (Intel Xeon).", "a search for a step's saddles with the learned potential PET-MAD (185 atoms): 4,750 s on 16 vCPUs (AMD EPYC).", "rev-vdW-DF2 search for a saddle and its ends in our DFT code, with the learned potential PET-MAD choosing the steps (185 atoms): 14,347 s on 16 vCPUs (AMD EPYC).", "rev-vdW-DF2 relaxation of a slab in our DFT code (140 atoms): 65 s on 16 vCPUs (AMD EPYC).", "rev-vdW-DF2 single point on a slab in our DFT code, with a search for lower electronic states, 2 runs (140 atoms): 65 to 824 s each on 16 vCPUs (AMD EPYC, Intel Xeon).", "r²SCAN+rVV10 single point on a slab in our DFT code, with a search for lower electronic states, 2 runs (140 to 185 atoms): 158 to 287 s each on 16 vCPUs (AMD EPYC).", "optB88-vdW single point on a slab in our DFT code, with a search for lower electronic states, 2 runs (140 to 185 atoms): 78 to 203 s each on 16 vCPUs (AMD EPYC, Intel Xeon).", "RPBE single point on a slab in our DFT code, with a search for lower electronic states, 2 runs (140 to 185 atoms): 63 to 73 s each on 16 vCPUs (AMD EPYC, Intel Xeon).", "searches for saddles and their ends with a learned potential, and not DFT (185 atoms): 38 s on one shared H100.", "a run of our DFT code that needed more memory (185 atoms): 245 s on 16 vCPUs (Intel Xeon).", "rev-vdW-DF2 single point on a slab in our DFT code, with a search for lower electronic states (185 atoms): 210 s on 32 vCPUs (AMD EPYC).", "rev-vdW-DF2 force constants of an adsorbate by finite differences in our DFT code, 8 runs (185 atoms): 1,248 to 3,009 s each on 16 vCPUs (AMD EPYC, Intel Xeon)."]}